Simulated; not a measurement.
{"material": "amorphous SiO₂/largely crystalline HfO₂ with an oxide layer of 50% Al and 50% Sc", "family": "dipole layers between amorphous silica and largely crystalline hafnia", "design": {"dopant": "Sc", "codopant": "Al", "share": 50}, "added_cations_1e14_per_cm2": {"Al": 3.63, "Sc": 3.63}, "method": "Learned potentials made this structure. NEP89 quenched the two films, and PET-MAD relaxed them, and then, with every mass set to 25 u, melted the middle of the stack at 5000 K, held it at 3200 K for 4.5 ps, cooled it to 1400 K in 9 ps and then to 100 K, and relaxed it. r²SCAN at 500 eV (PAW, Γ point, dipole correction) then relaxed it for up to 12 steps, towards 0.12 eV/Å. Atoms tagged 0 stayed where the potentials put them, and those tagged 2 moved as one body. The undoped stacks' and crystalline oxides' values were calculated beforehand in the DFT code, with the same PAW files. A threshold shift is the vacuum step of a blank, which is the same stack with a layer of HfO₂, less this stack's.", "check_against_measurements": "This method missed its check: for six elements, differences between mean shifts were 0.32 V off, where 0.25 was allowed and predicting no change gives 0.44. That supports a large change's direction, and not its size. The other quantities are unchecked. Measured with Al alone, in other stacks: +40 mV for each 10¹⁴/cm² (Suarez-Segovia et al., IEEE Electron Device Letters), and +0.12 V for 0.56 nm of its oxide (Zheng et al., IEEE Transactions on Electron Devices, 2022). Measured with Sc alone, in other stacks: −0.05 V for a whole film of its oxide, with fixed charge taken out (Adachi et al., ECS Transactions 11(4), 157, 2007).", "limits": "There is no silicon channel, gate metal or fixed charge, and the layer was put at the interface by hand. The potentials have no explicit long-range electrostatics. PET-MAD's energies favour large dipoles more than r²SCAN's do, so it probably exaggerates differences between layers. The slab's free faces can set its gap. The melt's height is fixed by an assumed volume for each oxide, which the added thickness mostly repeats.", "note": "This is one small glass. Its step scatters from glass to glass by 0.6 to 1.2 V, depending on the layer, so only the mean of many is a prediction. A state's shares are as the DFT code divides it among the atoms, and another division would give other shares.", "zero_of_the_shifts": "The blank only adds HfO₂ to HfO₂, which should shift nothing, yet its vacuum step lies 0.26 ± 0.05 V from that of the stack with no layer, for an unknown cause. So the zero of these shifts is unsure by about that much, and those from the blank were mostly more negative than the measured ones. This layer's mean shift is negative from the blank and positive from the stack with no layer, so the calculation doesn't show which way it moves a threshold.", "threshold_shift_of_all_cells_V": {"mean": -0.108, "standard_error": 0.071, "cells": 127, "mean_from_the_stack_with_no_layer": 0.156}, "r2SCAN": {"vacuum_step_hafnia_less_silica_eV": -0.992, "slab_gap_eV": 4.049, "highest_filled_state_shares": {"Si": 0.0, "O": 0.96, "Hf": 0.04, "Al": 0.0, "Sc": 0.0}, "lowest_empty_state_shares": {"Si": 0.02, "O": 0.2, "Hf": 0.04, "Al": 0.0, "Sc": 0.74}, "threshold_shift_V": -1.41, "largest_force_left_eV_per_angstrom": 0.09, "dopants": {"Al": {"effective_coordination_number": 4.22, "oxygen_bond_angstrom": 1.812, "share_of_its_oxygens_on_Si": 0.39, "share_of_its_oxygens_on_Hf": 0.72}, "Sc": {"effective_coordination_number": 4.77, "oxygen_bond_angstrom": 2.064, "share_of_its_oxygens_on_Si": 0.67, "share_of_its_oxygens_on_Hf": 0.47}}, "Si_O_Si_bridges": 39, "oxygens_on_one_Si": 18, "O_O_bonds": 0}, "structure_from_the_learned_potentials": {"cell_angstrom": [10.5, 10.5, 29.0], "elements": "Si O O O O O Si Si Si O O Si O O O O Si O Si O O Si Si O O O Si O O Si O O Si Si O Si O Si O O Si Si Si O O O O O Si O O O O O O O O O Si O O O Si O Si O Si O O O Si O Hf Hf Hf O O O O O O O O O O O O Hf Hf Hf O O Hf Hf Hf O Hf Hf O Hf Hf O O O O O Hf O O O Hf Hf O Hf O O O Hf O Hf O O O O O O O O Hf O O O O O O Hf Hf Hf O Hf O O O O O O Al Sc Al Sc O Sc O O O Sc Al O O O O Al O O", "tags": "11100010111010010101100000010100011110001100100101010010101101101001010122221122211221111112112221212121112211112111221221111222221221212221112211111111111111111111", "positions_angstrom": [[1.001, 3.082, 12.801], [9.384, 5.134, 9.915], [5.434, 10.267, 10.548], [1.648, 9.165, 5.799], [3.771, 7.743, 5.421], [7.476, 1.032, 6.062], [4.614, 4.93, 16.173], [8.667, 5.42, 8.475], [6.526, 0.335, 14.6], [2.71, 1.675, 14.924], [6.216, 4.344, 10.576], [5.131, 8.196, 6.208], [9.748, 8.437, 11.586], [7.151, 5.95, 8.355], [3.136, 3.356, 7.364], [3.673, 0.462, 12.639], [9.757, 3.975, 6.453], [4.179, 7.71, 17.64], [4.71, 3.02, 7.336], [6.182, 0.085, 13.048], [1.651, 4.399, 9.482], [0.182, 9.459, 6.415], [2.316, 7.725, 6.117], [6.136, 0.165, 8.084], [9.752, 8.157, 6.078], [8.655, 4.036, 7.641], [6.038, 0.501, 6.524], [1.854, 8.526, 11.984], [9.465, 2.635, 5.647], [0.408, 4.919, 10.433], [4.958, 1.707, 6.398], [1.26, 6.576, 5.698], [10.224, 6.617, 6.262], [2.397, 7.123, 11.354], [5.338, 4.425, 13.272], [5.956, 2.817, 10.27], [7.35, 8.042, 17.644], [5.891, 5.716, 7.366], [1.317, 1.88, 8.666], [0.708, 3.971, 7.17], [6.715, 0.187, 9.596], [9.222, 3.867, 14.196], [0.189, 0.71, 8.824], [9.818, 6.382, 7.834], [5.159, 2.165, 11.6], [0.458, 9.828, 7.991], [9.933, 0.17, 5.699], [7.13, 1.719, 10.006], [9.016, 1.282, 6.415], [3.638, 1.344, 17.505], [6.062, 6.858, 6.192], [10.396, 0.248, 10.322], [9.345, 1.273, 8.036], [4.539, 5.926, 8.258], [3.506, 7.333, 10.15], [2.402, 7.455, 7.727], [9.746, 6.168, 16.708], [9.585, 5.311, 5.524], [9.178, 9.916, 11.069], [1.036, 6.33, 10.947], [4.741, 8.423, 7.779], [3.161, 6.249, 12.479], [0.376, 8.334, 12.743], [5.104, 2.772, 8.88], [5.105, 0.533, 11.934], [5.697, 9.625, 5.702], [1.774, 3.389, 8.235], [0.249, 3.755, 11.543], [5.662, 4.224, 6.766], [8.442, 5.12, 13.612], [3.788, 7.325, 8.534], [7.978, 9.73, 9.956], [4.409, 4.639, 23.139], [7.909, 9.892, 23.157], [6.159, 1.975, 22.042], [7.909, 0.86, 21.765], [5.674, 9.772, 15.496], [5.609, 9.95, 19.077], [6.161, 8.597, 23.527], [4.41, 3.386, 21.554], [7.913, 8.641, 21.572], [8.423, 0.114, 18.857], [0.26, 9.566, 13.802], [6.157, 5.786, 23.572], [6.156, 0.54, 23.578], [6.07, 1.989, 19.859], [3.979, 5.021, 17.64], [6.636, 5.815, 14.013], [4.416, 8.417, 19.496], [7.726, 8.854, 19.503], [6.182, 7.511, 19.98], [4.409, 0.859, 21.757], [9.948, 4.351, 17.444], [2.397, 6.165, 18.082], [4.409, 9.893, 23.154], [0.909, 0.86, 21.758], [0.909, 4.64, 23.145], [7.979, 2.202, 19.249], [4.412, 8.638, 21.571], [5.7, 8.052, 16.384], [7.908, 4.639, 23.143], [0.77, 2.693, 17.638], [2.659, 0.543, 23.575], [2.157, 9.668, 15.654], [4.954, 6.387, 15.426], [2.554, 2.159, 19.92], [2.661, 7.229, 22.052], [9.656, 3.347, 23.518], [9.895, 2.21, 19.941], [3.543, 4.213, 15.184], [4.231, 1.07, 19.298], [1.012, 9.018, 19.365], [9.662, 8.599, 23.528], [9.207, 0.232, 16.858], [7.764, 1.793, 17.221], [9.601, 8.799, 16.291], [7.91, 6.114, 21.759], [9.658, 1.978, 22.046], [1.266, 7.865, 17.776], [9.661, 7.23, 22.053], [2.661, 5.788, 23.572], [7.336, 7.264, 15.291], [0.546, 10.449, 17.975], [9.624, 8.151, 19.712], [2.608, 7.281, 19.856], [2.66, 3.347, 23.51], [0.905, 3.387, 21.561], [9.66, 0.542, 23.579], [2.659, 1.976, 22.041], [7.909, 3.387, 21.557], [6.178, 6.796, 12.453], [9.659, 5.787, 23.573], [0.911, 6.112, 21.758], [1.043, 4.824, 18.833], [0.91, 8.638, 21.571], [1.838, 1.158, 16.688], [0.909, 9.894, 23.153], [6.16, 7.23, 22.051], [6.158, 3.345, 23.512], [0.96, 8.116, 15.741], [2.01, 6.309, 15.976], [8.434, 4.026, 18.543], [4.411, 6.112, 21.754], [2.659, 8.6, 23.525], [2.936, 9.912, 19.546], [8.783, 3.727, 15.787], [7.144, 2.872, 15.987], [2.116, 0.176, 13.785], [1.023, 3.03, 19.58], [2.156, 5.403, 14.147], [10.449, 1.048, 15.55], [4.167, 2.783, 13.824], [8.774, 0.205, 12.356], [0.396, 4.039, 14.095], [8.109, 0.191, 14.986], [5.038, 5.533, 11.615], [8.571, 7.4, 16.511], [6.112, 4.281, 16.105], [0.663, 7.106, 13.824], [2.534, 3.582, 12.85], [0.728, 1.515, 12.979], [9.573, 0.82, 13.792], [8.841, 2.458, 13.613], [6.07, 1.892, 14.922]]}, "structure_after_r2SCAN": {"cell_angstrom": [10.5, 10.5, 29.0], "elements": "Si O O O O O Si Si Si O O Si O O O O Si O Si O O Si Si O O O Si O O Si O O Si Si O Si O Si O O Si Si Si O O O O O Si O O O O O O O O O Si O O O Si O Si O Si O O O Si O Hf Hf Hf O O O O O O O O O O O O Hf Hf Hf O O Hf Hf Hf O Hf Hf O Hf Hf O O O O O Hf O O O Hf Hf O Hf O O O Hf O Hf O O O O O O O O Hf O O O O O O Hf Hf Hf O Hf O O O O O O Al Sc Al Sc O Sc O O O Sc Al O O O O Al O O", "tags": "11100010111010010101100000010100011110001100100101010010101101101001010122221122211221111112112221212121112211112111221221111222221221212221112211111111111111111111", "positions_angstrom": [[1.074, 3.431, 12.87], [9.387, 5.169, 9.909], [5.401, 10.429, 10.592], [1.648, 9.165, 5.799], [3.771, 7.743, 5.421], [7.476, 1.032, 6.062], [4.649, 5.476, 16.2], [8.667, 5.42, 8.475], [6.538, 0.837, 14.611], [2.786, 2.103, 14.906], [6.073, 4.498, 10.566], [5.131, 8.196, 6.208], [9.654, 8.657, 11.747], [7.151, 5.95, 8.355], [3.136, 3.356, 7.364], [3.618, 0.396, 12.616], [9.757, 3.975, 6.453], [4.204, 8.308, 17.661], [4.71, 3.02, 7.336], [6.184, 0.506, 13.078], [1.654, 4.42, 9.466], [0.182, 9.459, 6.415], [2.316, 7.725, 6.117], [6.136, 0.165, 8.084], [9.752, 8.157, 6.078], [8.655, 4.036, 7.641], [6.038, 0.501, 6.524], [1.778, 8.706, 11.818], [9.465, 2.635, 5.647], [0.435, 5.033, 10.385], [4.958, 1.707, 6.398], [1.26, 6.576, 5.698], [10.224, 6.617, 6.262], [2.362, 7.295, 11.301], [5.4, 4.859, 13.311], [5.873, 2.952, 10.299], [7.358, 8.62, 17.615], [5.891, 5.716, 7.366], [1.317, 1.88, 8.666], [0.708, 3.971, 7.17], [6.671, 0.326, 9.627], [9.239, 4.347, 14.136], [0.189, 0.71, 8.824], [9.818, 6.382, 7.834], [5.007, 2.345, 11.601], [0.458, 9.828, 7.991], [9.933, 0.17, 5.699], [7.073, 1.864, 10.059], [9.016, 1.282, 6.415], [3.627, 2.088, 17.493], [6.062, 6.858, 6.192], [10.407, 0.307, 10.336], [9.345, 1.273, 8.036], [4.539, 5.926, 8.258], [3.542, 7.397, 10.143], [2.402, 7.455, 7.727], [9.777, 6.776, 16.587], [9.585, 5.311, 5.524], [9.149, 10.127, 11.156], [1.06, 6.465, 10.816], [4.741, 8.423, 7.779], [3.142, 6.529, 12.491], [0.416, 8.593, 12.751], [5.104, 2.772, 8.88], [5.027, 0.715, 11.962], [5.697, 9.625, 5.702], [1.774, 3.389, 8.235], [0.293, 3.999, 11.595], [5.662, 4.224, 6.766], [8.472, 5.612, 13.553], [3.788, 7.325, 8.534], [7.943, 9.909, 10.063], [4.404, 5.433, 23.119], [7.904, 10.685, 23.138], [6.153, 2.768, 22.023], [7.904, 1.653, 21.745], [5.671, 10.321, 15.543], [5.562, 10.694, 18.993], [6.155, 9.391, 23.507], [4.405, 4.18, 21.534], [7.907, 9.435, 21.552], [8.446, 0.74, 18.878], [0.417, 9.813, 13.831], [6.151, 6.58, 23.552], [6.15, 1.334, 23.559], [6.074, 2.724, 19.831], [4.039, 5.633, 17.67], [6.666, 6.327, 13.973], [4.413, 9.173, 19.469], [7.779, 9.47, 19.474], [6.17, 8.263, 19.967], [4.404, 1.652, 21.737], [9.974, 4.954, 17.366], [2.455, 6.8, 18.092], [4.403, 10.687, 23.134], [0.903, 1.654, 21.738], [0.903, 5.434, 23.125], [7.984, 2.838, 19.212], [4.406, 9.432, 21.551], [5.702, 8.578, 16.371], [7.902, 5.432, 23.123], [0.76, 3.301, 17.541], [2.654, 1.337, 23.555], [2.144, 10.152, 15.751], [4.959, 6.91, 15.399], [2.549, 2.904, 19.902], [2.655, 8.023, 22.032], [9.65, 4.141, 23.498], [9.899, 2.939, 19.912], [3.576, 4.698, 15.256], [4.231, 1.813, 19.281], [1.051, 9.644, 19.346], [9.657, 9.393, 23.508], [9.238, 0.804, 16.851], [7.79, 2.358, 17.201], [9.604, 9.373, 16.295], [7.904, 6.908, 21.739], [9.653, 2.771, 22.027], [1.247, 8.444, 17.771], [9.655, 8.024, 22.033], [2.655, 6.581, 23.552], [7.331, 7.81, 15.244], [0.544, 11.069, 17.968], [9.641, 8.758, 19.731], [2.6, 8.024, 19.845], [2.655, 4.141, 23.49], [0.899, 4.181, 21.541], [9.655, 1.336, 23.559], [2.654, 2.77, 22.021], [7.903, 4.181, 21.538], [6.173, 7.168, 12.352], [9.653, 6.581, 23.553], [0.905, 6.906, 21.738], [1.052, 5.458, 18.778], [0.904, 9.431, 21.551], [1.854, 1.729, 16.69], [0.904, 10.688, 23.134], [6.154, 8.023, 22.031], [6.152, 4.139, 23.492], [0.933, 8.582, 15.735], [2.05, 6.82, 16.019], [8.44, 4.641, 18.428], [4.405, 6.906, 21.734], [2.654, 9.393, 23.505], [2.909, 10.643, 19.496], [8.803, 4.249, 15.726], [7.168, 3.42, 15.967], [2.141, 0.539, 13.864], [1.015, 3.74, 19.566], [2.16, 5.828, 14.203], [10.475, 1.54, 15.494], [4.238, 3.271, 13.954], [8.852, 0.536, 12.4], [0.427, 4.441, 14.106], [8.12, 0.718, 14.984], [5.032, 5.831, 11.599], [8.56, 7.986, 16.461], [6.141, 4.821, 16.1], [0.713, 7.38, 13.829], [2.596, 3.943, 12.906], [0.757, 1.873, 13.036], [9.56, 1.33, 13.782], [8.837, 2.942, 13.551], [6.102, 2.406, 14.915]]}, "run_times": ["melt and quench of 2 cells with the learned potential PET-MAD, 64 runs (164 atoms): 2,060 to 5,225 s each on 4 vCPUs (AMD EPYC, Intel Xeon).", "r²SCAN relaxation, 128 runs (164 atoms): 98 to 963 s each on 16 vCPUs (AMD EPYC, Intel Xeon).", "HSE06 single point, 4 runs (164 atoms): 377 to 1,376 s each on 16 vCPUs (AMD EPYC, Intel Xeon)."]}